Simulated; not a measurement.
{"formula": "CoReO4", "space_group": "Cmmm", "property": "effective masses", "method": {"name": "r²SCAN+U without spin–orbit coupling or phonons, as the bare bands' conductivity masses, averaged over each edge's carriers at 300 K", "program": "The DFT code and BoltzTraP2 26.3.1", "known_error": "We have no test on magnets, whose masses depend strongly on the functional and the U."}, "notes": ["A carrier's mass is the harmonic mean over directions.", "The distance to the next band is the least at one k-point, among the states within 0.1 eV of the edge.", "Spin–orbit coupling on its heavy atoms can change the masses markedly.", "The moments are held in their order, which a real crystal may have lost at 300 K. Another order, even of nearly the same energy, can halve or double a heavy mass.", "Values are capped at 50 mₑ. A heavier mass is only rough, and the interpolation's noise can make it far too light.", "These masses can depend strongly on the U, and with the same U two codes differed by a quarter in one of our tests. Real carriers in such a crystal may hop as small polarons, which are left out.", "The remaining notes are on the crystal's structure and ground state.", "A non-collinear magnetic order, of which none was calculated, may be lower.", "The magnetic orders were compared without spin–orbit coupling, which is strong on Re, and can change which is lowest.", "r²SCAN+U can choose the wrong magnetic order, or give one to a crystal that really has none."], "caution": "Some of these results are doubtful; see the notes after them.", "structure": {"cell": {"a": 6.413, "b": 6.572, "c": 3.073}, "sites": [["Co", "2a", 0, 0, 0], ["Re", "2c", 0.5, 0, 0.5], ["O", "4h", 0.2156, 0, 0.5], ["O", "4i", 0, 0.3104, 0]], "relaxed_in": "r²SCAN+U (U = 2.3 eV on Co)", "starting_structure": "a calculated one from the Materials Project"}, "values": {"electron_mass_mₑ": 1.1, "electron_masses_by_direction_mₑ": {"along c": 0.53, "along b": 1.7, "along a": 5.0}, "electron_density_of_states_mass_mₑ": 2.1, "effective_density_of_conduction_states_at_300_K_per_cm3": 7.6e+19, "distance_to_the_next_conduction_band_of_its_spin_eV": 0.0, "hole_mass_mₑ": 1.3, "hole_masses_by_direction_mₑ": {"along c": 0.66, "along b": 1.2, "along a": "over 50"}, "hole_density_of_states_mass_mₑ": 4.4, "effective_density_of_valence_states_at_300_K_per_cm3": 2.3e+20, "distance_to_the_next_valence_band_of_its_spin_eV": 0.61}, "ground_state": {"method": "r²SCAN+U", "program": "dft", "energy_above_hull_meV_per_atom": 34, "magnetic_order": "antiferromagnetic"}, "notes_on_the_results": {"notes": ["Holes: 0.66 mₑ along c, 1.25 along b and 260 along a, with a harmonic mean of 1.29. Their density-of-states mass, with all bands and valleys, is 4.42 mₑ. At the edge's own wavevector, the next band of its spin lies 0.80 eV lower. Among the states within 0.1 eV of the edge, that vertical distance falls to about 0.61 eV.", "The gap of these bands, 0.91 eV, is well under HSE06's, 2.00, but HSE06 can overstate the gaps of such compounds, so either may be the nearer.", "The magnetic cell is twice as large as the crystal's primitive cell. That folds the bands, so the next band can be the same one, brought from another wavevector.", "The remaining notes are on the crystal's structure and ground state.", "The crystal lies 34 meV per atom above another structure of this formula, one from our own calculations in space group C2/m.", "The crystal has moments on Re, which has no U, and in our tests on such compounds the gap in r²SCAN+U was typically a third of HSE06's."]}, "run_times": {"this_property": ["r²SCAN+U single point with band energies, 5 runs (12 atoms, 288 k-points, spin-polarised): from 13 s (bands at 116 k-points) to 20 s (bands at 320 k-points) on 16 vCPUs (AMD EPYC), summing to 80 s.", "BoltzTraP2, band interpolation and Boltzmann transport (12 atoms, 6 bands, 635 irreducible k-points): 12 s on 4 vCPUs (AMD EPYC).", "Together these used 22 vCPU-minutes."]}}